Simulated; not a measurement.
{"formula": "K3FeS3", "space_group": "P2_1/c", "property": "magnetic ground state among collinear orders", "method": {"name": "r²SCAN+rVV10", "program": "dft", "known_error": "On insulators without a U in our tests, it told rightly whether a magnet has a net moment or is an antiferromagnet in 124 of 135, missed measured ordered moments by 0.4 μB on average, and gave an order to 9 of 22 that really have none. Its competing phases and elements may have used one too. Put on one zero, their energies agreed within 0.13 meV per atom in nine of ten, but about one magnetic run in fifty ended in another state."}, "notes": ["The moments are spins alone, and a site's is that within a sphere whose radius is about 0.4 of its atom's shortest bond.", "A label such as S1 counts that element's sites, in the structure's order.", "Without a U, the gap in r²SCAN+rVV10 of a compound with moments on an open d shell can be several times too narrow."], "caution": "Some of these results are doubtful; see the notes after them.", "values": {"magnetic_order": "antiferromagnetic", "kind_of_order_is_decided_in_this_method": true, "net_moment_μB_per_formula_unit": 0.0, "site_moments_μB": {"Fe": [3.48, -3.48], "S1": [0.14, -0.14], "S3": [0.15, -0.15]}, "list_of_orders": [{"order": "the ground state's order (spins opposed in all of the Fe–Fe pairs at 2.94 Å, none at 6.19 Å and none at 6.69 Å)", "energy_meV_per_magnetic_atom": -242}, {"order": "spins opposed in all of the Fe–Fe pairs at 2.94 Å, all at 6.19 Å and all at 6.69 Å", "energy_meV_per_magnetic_atom": -240}, {"order": "spins opposed in all of the Fe–Fe pairs at 2.94 Å, none at 6.19 Å and half at 6.69 Å", "energy_meV_per_magnetic_atom": -237}, {"order": "spins opposed in all of the Fe–Fe pairs at 2.94 Å, all at 6.19 Å and none at 6.69 Å", "energy_meV_per_magnetic_atom": -237}, {"order": "parallel spins", "energy_meV_per_magnetic_atom": 0}]}, "structure": {"cell": {"a": 7.672, "b": 12.327, "c": 9.96, "beta": 127.49}, "sites": [["K", "4e", 0.1132, 0.133, 0.479], ["K", "4e", 0.1463, 0.0763, 0.8925], ["K", "4e", 0.3747, 0.6871, 0.5793], ["Fe", "4e", 0.4385, 0.0565, 0.3465], ["S", "4e", 0.1447, 0.1671, 0.1891], ["S", "4e", 0.352, 0.6132, 0.8776], ["S", "4e", 0.374, 0.5496, 0.2589]], "relaxed_in": "r²SCAN+rVV10", "starting_structure": "a calculated one from the Materials Project"}, "ground_state": {"method": "r²SCAN+rVV10", "program": "dft", "energy_above_hull_meV_per_atom": 0}, "notes_on_the_results": {"notes": ["By their coarse meshes of k-points, the list's energies can be several meV off.", "Spins are opposed in all of the Fe–Fe pairs at 2.94 Å. The spins form (1 0 −2) layers 2.5 Å apart, two up and two down.", "This is the lowest state found from 21 collinear starts. The list's distances and energies, per Fe, are from rougher runs with fewer k-points, on one structure close to the final one. With the two compared states relaxed and with the full k-points, this state lies 198 meV per Fe below parallel spins. The list leaves out further states, from −8.9 up."]}}